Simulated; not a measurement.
{"formula": "C10H14B2Cl4MnN2O4", "space_group": "P-1", "property": "electric field gradients and quadrupole couplings", "method": {"name": "r²SCAN+rVV10", "program": "dft", "known_error": "In our tests on 74 crystals, none a known magnet or with a U, 83 quadrupole couplings lay typically 10% from the measured ones, but small ones can be far off, and in four salts with nearly degenerate d orbitals Fe's Mössbauer splittings were mostly 1.6 to 3 times too large."}, "notes": ["The gradients are for atoms at rest. Vzz is the tensor's principal value of largest size. A coupling is the size of eQVzz/h, for the isotope's tabulated quadrupole moment Q (Stone, IAEA, INDC(NDS)-0833, 2021). A site's number counts its element's sites in the structure's order.", "The gradients are those of the magnetic state, whose order, uneven filling of the orbitals or slight distortion can give a site a gradient or an asymmetry that the structure's symmetry forbids. Where it makes a site's atoms differ, the largest is given. An NQR line leaves out the hyperfine field of that order, which would split it.", "Our tests had no ²H, and no ¹⁴N in a molecule. Where water or a CH₃, NH₃ or NH₄ group turns, a measured coupling is an average, and can be far smaller.", "The remaining notes are on the crystal's structure and ground state.", "Without a U, the gap in r²SCAN+rVV10 of a compound with moments on an open d shell can be several times too narrow.", "r²SCAN+rVV10 can choose the wrong magnetic order, or give one to a crystal that really has none."], "values": {"sites": {"N": {"Vzz_1e21_V_per_m2": 1.44, "asymmetry": 0.56, "isotope": "14N", "quadrupole_coupling_size_MHz": 0.711, "highest_NQR_line_MHz": 0.633}, "H1": {"Vzz_1e21_V_per_m2": 3.21, "asymmetry": 0.08, "isotope": "2H", "quadrupole_coupling_size_MHz": 0.222, "highest_NQR_line_MHz": 0.17}, "H2": {"Vzz_1e21_V_per_m2": 3.32, "asymmetry": 0.08, "isotope": "2H", "quadrupole_coupling_size_MHz": 0.229, "highest_NQR_line_MHz": 0.176}, "H3": {"Vzz_1e21_V_per_m2": 2.9, "asymmetry": 0.04, "isotope": "2H", "quadrupole_coupling_size_MHz": 0.2, "highest_NQR_line_MHz": 0.152}, "H4": {"Vzz_1e21_V_per_m2": 2.69, "asymmetry": 0.07, "isotope": "2H", "quadrupole_coupling_size_MHz": 0.186, "highest_NQR_line_MHz": 0.143}, "H5": {"Vzz_1e21_V_per_m2": 2.82, "asymmetry": 0.12, "isotope": "2H", "quadrupole_coupling_size_MHz": 0.195, "highest_NQR_line_MHz": 0.152}, "H6": {"Vzz_1e21_V_per_m2": 2.78, "asymmetry": 0.06, "isotope": "2H", "quadrupole_coupling_size_MHz": 0.192, "highest_NQR_line_MHz": 0.147}, "H7": {"Vzz_1e21_V_per_m2": 2.75, "asymmetry": 0.05, "isotope": "2H", "quadrupole_coupling_size_MHz": 0.19, "highest_NQR_line_MHz": 0.145}, "Mn": {"Vzz_1e21_V_per_m2": -1.86, "asymmetry": 0.46, "isotope": "55Mn", "quadrupole_coupling_size_MHz": 14.9, "highest_NQR_line_MHz": 4.3}, "B": {"Vzz_1e21_V_per_m2": 2.99, "asymmetry": 0.28, "isotope": "11B", "quadrupole_coupling_size_MHz": 2.94, "highest_NQR_line_MHz": 1.49}, "C1": {"Vzz_1e21_V_per_m2": 4.7, "asymmetry": 0.37}, "C2": {"Vzz_1e21_V_per_m2": 3.31, "asymmetry": 0.14}, "C3": {"Vzz_1e21_V_per_m2": 3.81, "asymmetry": 0.29}, "C4": {"Vzz_1e21_V_per_m2": -3.42, "asymmetry": 0.76}, "C5": {"Vzz_1e21_V_per_m2": -3.77, "asymmetry": 0.78}, "O1": {"Vzz_1e21_V_per_m2": 10.0, "asymmetry": 0.29, "isotope": "17O", "quadrupole_coupling_size_MHz": 6.21, "highest_NQR_line_MHz": 1.83}, "O2": {"Vzz_1e21_V_per_m2": 9.97, "asymmetry": 0.06, "isotope": "17O", "quadrupole_coupling_size_MHz": 6.17, "highest_NQR_line_MHz": 1.85}, "Cl1": {"Vzz_1e21_V_per_m2": 6.7, "asymmetry": 0.64, "Vzz_axis": "along c", "isotope": "35Cl", "quadrupole_coupling_size_MHz": 13.2, "highest_NQR_line_MHz": 7.06}, "Cl2": {"Vzz_1e21_V_per_m2": -5.32, "asymmetry": 0.24, "Vzz_axis": "towards a neighbouring H", "isotope": "35Cl", "quadrupole_coupling_size_MHz": 10.5, "highest_NQR_line_MHz": 5.31}}}, "structure": {"cell": {"a": 3.678, "b": 7.844, "c": 13.992, "alpha": 84.79, "beta": 81.95, "gamma": 79.9}, "sites": [["N", "2i", 0.4796, 0.3816, 0.7826], ["H", "2i", 0.0509, 0.0438, 0.309], ["H", "2i", 0.1118, 0.1102, 0.5451], ["H", "2i", 0.3057, 0.5137, 0.4508], ["H", "2i", 0.325, 0.2258, 0.2009], ["H", "2i", 0.4069, 0.2774, 0.827], ["H", "2i", 0.5075, 0.7559, 0.3369], ["H", "2i", 0.4759, 0.5213, 0.9006], ["Mn", "1a", 0, 0, 0], ["B", "2i", 0.1855, 0.1925, 0.4078], ["C", "2i", 0.303, 0.3469, 0.3361], ["C", "2i", 0.356, 0.499, 0.3738], ["C", "2i", 0.3605, 0.3386, 0.2357], ["C", "2i", 0.4639, 0.6345, 0.3131], ["C", "2i", 0.4725, 0.4767, 0.1774], ["O", "2i", 0.0682, 0.0524, 0.3782], ["O", "2i", 0.2005, 0.2055, 0.5029], ["Cl", "2i", 0.0913, 0.0398, 0.8148], ["Cl", "2i", 0.397, 0.2248, 0.0029]], "relaxed_in": "r²SCAN+rVV10", "starting_structure": "a measured one from the Crystallography Open Database"}, "ground_state": {"method": "r²SCAN+rVV10", "program": "dft", "energy_above_hull_meV_per_atom": 183, "magnetic_order": "antiferromagnetic"}, "notes_on_the_results": {"notes": ["By Löwdin's projections, Cl1's p orbital along the axis of Vzz holds 1.83 electrons, and the two across it 1.93 each on average; Cl2's p orbital along the axis of Vzz holds 1.93 electrons, and the two across it 1.87 each on average. These counts move charge from anions to cations, so they compare only between sites with like neighbours, and to about 0.03 electron. In our tests an imbalance of under 0.2 electron followed the gradient poorly."]}, "run_times": {"this_property": ["r²SCAN+rVV10 single point with electric field gradients (148 atoms, 36 k-points, spin-polarised): 5.4 min on 16 vCPUs (AMD EPYC).", "r²SCAN+rVV10 single point (148 atoms, 36 k-points, spin-polarised): 8.8 min on 16 vCPUs (AMD EPYC).", "Together these used 3.8 vCPU-hours."]}}